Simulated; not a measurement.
{"formula": "SrMgAl", "space_group": "Imm2", "property": "electric field gradients and quadrupole couplings", "method": {"name": "r²SCAN", "program": "dft", "known_error": "In our tests on 74 crystals, none a known magnet or with a U, 83 quadrupole couplings lay typically 10% from the measured ones, but small ones can be far off, and in four salts with nearly degenerate d orbitals Fe's Mössbauer splittings were mostly 1.6 to 3 times too large."}, "notes": ["The gradients are for atoms at rest. Vzz is the tensor's principal value of largest size. A coupling is the size of eQVzz/h, for the isotope's tabulated quadrupole moment Q (Stone, IAEA, INDC(NDS)-0833, 2021). A site's number counts its element's sites in the structure's order.", "The gradients are those of the magnetic state, whose order, uneven filling of the orbitals or slight distortion can give a site a gradient or an asymmetry that the structure's symmetry forbids. Where it makes a site's atoms differ, the largest is given. An NQR line leaves out the hyperfine field of that order, which would split it."], "caution": "Some of these results are doubtful; see the notes after them.", "structure": {"cell": {"a": 5.039, "b": 7.972, "c": 8.578}, "sites": [["Sr", "2a", 0, 0, 0], ["Sr", "2b", 0, 0.5, 0.0844], ["Mg", "4d", 0, 0.2047, 0.382], ["Al", "4d", 0, 0.3209, 0.7121]], "relaxed_in": "r²SCAN", "starting_structure": "a calculated one from the Alexandria database"}, "values": {"sites": {"Sr1": {"Vzz_1e21_V_per_m2": 2.43, "asymmetry": 0.31, "isotope": "87Sr", "quadrupole_coupling_size_MHz": 17.9, "highest_NQR_line_MHz": 2.97}, "Sr2": {"Vzz_1e21_V_per_m2": -2.13, "asymmetry": 0.14, "isotope": "87Sr", "quadrupole_coupling_size_MHz": 15.7, "highest_NQR_line_MHz": 2.62}, "Mg": {"Vzz_1e21_V_per_m2": 1.91, "asymmetry": 0.15, "isotope": "25Mg", "quadrupole_coupling_size_MHz": 9.18, "highest_NQR_line_MHz": 2.74}, "Al": {"Vzz_1e21_V_per_m2": 0.97, "asymmetry": 0.38, "Vzz_axis": "at 13° to its shortest bond (to Al)", "isotope": "27Al", "quadrupole_coupling_size_MHz": 3.43, "highest_NQR_line_MHz": 1.0}}}, "ground_state": {"method": "r²SCAN", "program": "dft", "energy_above_hull_meV_per_atom": 50, "magnetic_order": "ferromagnetic", "kind_of_order_is_decided_in_this_method": false}, "notes_on_the_results": {"notes": ["By Löwdin's projections, Al's p orbital along the axis of Vzz holds 0.83 electrons, and the two across it 1.01 each on average. These counts move charge from anions to cations, so they compare only between sites with like neighbours, and to about 0.03 electron. In our tests an imbalance of under 0.2 electron followed the gradient poorly.", "At Sr1, Sr2 and Mg, a coarser mesh of k-points may change the gradient by up to a quarter, or by 0.04 × 10²¹ V/m² where it is small.", "The remaining notes are on the crystal's structure and ground state.", "Another structure of this formula, one from Alexandria in space group Imma, lies 15 meV per atom below the crystal.", "The magnetic order is undecided, since no order with opposed spins was tried. DFT often gives a metal weak moments that the real one lacks, so this one's may not be real."]}, "run_times": {"this_property": ["r²SCAN single point with electric field gradients, 2 runs (6 atoms, spin-polarised): 69 s (1,215 k-points) and 75 s (2,560 k-points) on 16 vCPUs (Intel Xeon).", "r²SCAN single point (6 atoms, 576 k-points, spin-polarised): 45 s on 16 vCPUs (Intel Xeon).", "Together these used 50 vCPU-minutes."]}}